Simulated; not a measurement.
{"formula": "CuAs2O4", "space_group": "P4_2/mbc", "property": "effective masses", "method": {"name": "r²SCAN without spin–orbit coupling or phonons, as the bare bands' conductivity masses, averaged over each edge's carriers at 300 K", "program": "The DFT code and BoltzTraP2 26.3.1", "known_error": "We have no test on magnets or on bands as narrow as its electrons' and holes', whose masses depend strongly on the functional, and whose real carriers often hop as small polarons."}, "notes": ["A carrier's mass is the harmonic mean over directions.", "The distance to the next band is the least at one k-point, among the states within 0.1 eV of the edge.", "A density-of-states mass is that of one band with both spins which would hold as many carriers.", "The moments are held in their order, which a real crystal may have lost at 300 K. Another order, even of nearly the same energy, can halve or double a heavy mass.", "Values are capped at 50 mₑ. A heavier mass is only rough, and the interpolation's noise can make it far too light.", "The remaining notes are on the crystal's structure and ground state.", "r²SCAN can choose the wrong magnetic order, or give one to a crystal that really has none."], "caution": "Some of these results are doubtful; see the notes after them.", "structure": {"cell": {"a": 8.683, "c": 5.543}, "sites": [["Cu", "4d", 0, 0.5, 0.25], ["As", "8h", 0.1587, 0.2035, 0], ["O", "8g", 0.2047, 0.7047, 0.25], ["O", "8h", 0.1222, 0.4039, 0]], "relaxed_in": "r²SCAN", "starting_structure": "a measured one from the Crystallography Open Database"}, "values": {"electron_mass_mₑ": 6.5, "electron_masses_by_direction_mₑ": {"in the ab plane": 24, "along c": 2.7}, "electron_density_of_states_mass_mₑ": 9.9, "effective_density_of_conduction_states_at_300_K_per_cm3": 7.8e+20, "conduction_bottom_at": "A", "distance_to_the_next_conduction_band_of_its_spin_eV": 0.0, "distance_to_the_conduction_bottom_of_the_other_spin_eV": 1.58, "hole_mass_mₑ": 3.0, "hole_masses_by_direction_mₑ": {"in the ab plane": "over 50", "along c": 1.0}, "hole_density_of_states_mass_mₑ": 8.4, "effective_density_of_valence_states_at_300_K_per_cm3": 6.1e+20, "valence_top_at": "M", "distance_to_the_next_valence_band_of_its_spin_eV": 0.0, "distance_to_the_valence_top_of_the_other_spin_eV": 0.05}, "ground_state": {"method": "r²SCAN", "program": "dft", "energy_above_hull_meV_per_atom": 0, "magnetic_order": "ferromagnetic"}, "notes_on_the_results": {"notes": ["Four bands of one spin meet at the conduction bottom.", "Holes, whose edge lies at M: 140 mₑ in the ab plane and 1.03 along c, with a harmonic mean of 3.04. Their density-of-states mass, that of one band with both spins which would hold as many carriers as all their valleys do, is 8.38 mₑ. Two bands of one spin meet at the edge. The other spin's edge lies about 0.05 eV lower.", "The gap of these bands, 1.63 eV, is well under HSE06's, 3.55, but HSE06 can overstate the gaps of such compounds, so either may be the nearer.", "The remaining notes are on the crystal's structure and ground state.", "Without a U, the gap in r²SCAN of a compound with moments on an open d shell can be several times too narrow."]}, "run_times": {"this_property": ["r²SCAN single point with band energies, 6 runs (28 atoms, 128 k-points, spin-polarised): from 21 s (bands at 2 k-points) to 91 s (bands at 320 k-points) on 16 vCPUs, summing to 5.8 min.", "BoltzTraP2, band interpolation and Boltzmann transport (28 atoms, 15 bands, 209 irreducible k-points): 5 s on 4 vCPUs (AMD EPYC).", "Together these used 93 vCPU-minutes."]}}